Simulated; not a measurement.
{"formula": "La4GaCBi", "space_group": "Cmcm", "property": "plasma frequency and Fermi velocity", "method": {"name": "r²SCAN", "program": "The DFT code and BoltzTraP2 26.3.1", "known_error": "In our tests on 28 metals, its plasma frequencies missed the measured ones by 13% in the median and were mostly too high, most of all in the magnets Fe and FeSn, at 1.7 and 2.6 times the measured."}, "notes": ["BoltzTraP2 interpolated the bands from 1530 irreducible k-points. The sums over the Fermi surface are at 300 K, without spin–orbit coupling. The plasma frequency is Drude's, unscreened. All electrons are taken to have one mean free path λ, which isn't calculated. Correlations that make electrons heavier are left out."], "caution": "Some of these results are doubtful; see the notes after them.", "structure": {"cell": {"a": 7.117, "b": 17.078, "c": 7.132}, "sites": [["La", "4c", 0, 0.066, 0.25], ["La", "4c", 0, 0.4126, 0.25], ["La", "8d", 0.25, 0.25, 0], ["Ga", "4c", 0, 0.8838, 0.25], ["C", "4c", 0, 0.2727, 0.25], ["Bi", "4c", 0, 0.6093, 0.25]], "relaxed_in": "r²SCAN", "starting_structure": "a calculated one from the Alexandria database"}, "values": {"plasma_frequency_eV": 1.07, "rms_fermi_velocity_1e5_m_per_s": 2.2, "resistivity_times_mean_free_path_1e-16_ohm_m2": 102, "lowest_plasma_frequency_eV": 0.99, "highest_plasma_frequency_eV": 1.2, "resistivity_times_mean_free_path_along_best_axis_1e-16_ohm_m2": 81.9, "resistivity_times_mean_free_path_along_worst_axis_1e-16_ohm_m2": 126}, "ground_state": {"method": "r²SCAN", "program": "dft", "energy_above_hull_meV_per_atom": 50, "magnetic_order": "none"}, "notes_on_the_results": {"notes": ["The plasma frequency is 1.20 eV along c, 1.00 along b and 0.99 along a, with a root mean square of 1.07. On their own k-mesh, these sums have 0.28 states per eV and atom at the Fermi level.", "The resistivity times λ is 81.9 × 10⁻¹⁶ Ω m² along c, 109 along b and 126 along a, with a harmonic mean of 102.", "In this method it has few carriers, whose number rests on a slight overlap of the bands, so these figures are only rough."]}, "run_times": {"this_property": ["r²SCAN single point with band energies, 9 runs (14 atoms, 120 k-points): from 15 s (bands at 42 k-points) to 3.2 min (bands at 1,530 k-points) on 16 vCPUs (AMD EPYC), summing to 7.9 min.", "BoltzTraP2, band interpolation and Boltzmann transport, 5 runs (14 atoms, 10 bands): from 2 s (42 irreducible k-points) to 11 s (1,530 irreducible k-points) on 4 vCPUs (AMD EPYC), summing to 24 s.", "Together these used 2.1 vCPU-hours."]}}